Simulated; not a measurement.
{"what": "The passage of one Fe atom through monolayer 1H-MoS₂ with a vacancy of one Mo and all its six S neighbours.", "series": ["Metals through monolayer 1H-MoS₂ with a vacancy of one Mo and all its six S neighbours (the metal changes)", "Fe through openings in monolayer 1H-MoS₂ (the opening changes)"], "method": "Plane-wave PAW DFT in our DFT code, with a smooth cutoff about 510 eV, Gaussian smearing of 0.01 eV, a dipole correction and a search for lower electronic states at each minimum and top. Structures, and every value that names no other method, are from r²SCAN+rVV10 on Γ alone, at its own lattice constant. The values of HSE06+rVV10, rev-vdW-DF2, RPBE are single points at those structures, and not their own minima or saddles. HSE06's rVV10 has our DFT code's own fitted damping. RPBE has no dispersion. Each value under energies includes the change that r²SCAN+rVV10 gave on a Γ-centred 3×3 k-mesh. The periodic cell is neutral, with one guest, and the sheet free-standing, with no substrate, metal film or field. Energies are static, with no zero-point or thermal terms, and with collinear spin and no spin–orbit coupling.", "search": "The learned potential PET-MAD-S 1.6 proposed the structures: it dropped the atom on up to ten spots of each face (or of one, where they're alike) and put it at 16 random places in the sheet, all within 3.8 Å of the defect's middle. The minima and tops given here were then relaxed in r²SCAN+rVV10, with every atom free and the cell fixed, the tops by a climbing elastic band. The atom was also dropped into the widest channel, and straight over the potential's best landing, in r²SCAN+rVV10 itself. The path is the lowest over all those hops, which may be joined through copies by symmetry. Hops that looked far lower than the highest weren't climbed. No path was tried on which the atom stays behind in place of one of the sheet's, so a lower route may exist. The landings and the path were chosen on the coarser k-mesh. In choosing the deepest minimum, one more within 0.15 eV of the lowest was also compared on the finer one.", "lab_check": "The barriers are unchecked, as we found no measured one for a metal's passage through a known opening. Against related measurements, mostly on supported sheets or bulk crystals, r²SCAN+rVV10 missed two of our marks. Taking a top under the free atom's energy plus 0.3 eV as passable, it gave 4 of 5 reported outcomes (3 of them inferred with DFT's help), but not the only one that was blocked, Au at bilayer silica. For K on graphene it gave a binding 46% (0.46 eV) stronger, and a height just over 7% lower, than those on graphite, against marks of 25% and 7%. It met our marks on 6 bond lengths in graphene's holes (1.2% off on average; 4 are EXAFS fits of N-doped carbon powders) and on adatoms' sites and magnetism (5 of 6 right, but not Co's site).", "known_errors": "The search can miss a lower path or minimum. A second one, with other random starts and twice the effort, moved 5 of 58 random cases' barriers by over 0.1 eV: one down by 0.4 eV (53%), and four up by 8 to 14%. Another learned potential led DFT to a barrier over 0.1 eV lower in 2 of 27 (by 4 to 5%), and to such a deeper minimum in 1 of 28 (by 7% of its binding). Cells about twice as large moved 10 barriers by 0.05 eV on average (1.5% of their mean, but 45% of the smallest), and their binding energies by up to 7%, though the cases that depend most on the k-mesh weren't among them. In 4 cases VASP, on the same structures, differed by up to 0.02 eV in the barrier (at most 8%) and up to 0.13 eV in the binding energy (29% of that one).", "definitions": "A minimum counts if the guest has pulled none of the sheet's atoms from its place and lies within 4.6 Å of the defect's axis, or else only where no other was found. A landing is the lowest such one that an atom dropped from that side relaxed into, which can lie within the sheet, or at which the proposed paths stopped at over 2.1 Å from the middle on that side, if the way from there has the same top. A barrier is the path's top over that landing, so it leaves out the energy to get away again afterwards. The binding energy is the free atom's and the empty sheet's, less that of the deepest minimum that counts, which needn't lie on the path. A height is over the sheet's middle plane, as that lies about the atom. The solid metal is bcc Fe.", "empty_sheet": {"cell": "Mo26S48", "unstrained_lattice_constant_A": 3.172, "faces_are_alike": true, "widest_straight_channel_radius_to_the_nuclei_A": 3.09, "cell_moment_muB": {"r²SCAN+rVV10": 6.0, "HSE06+rVV10": 6.0, "rev-vdW-DF2": 6.0, "RPBE": 6.0}, "highest_filled_and_lowest_empty_level_from_the_upper_vacuum_eV": {"r²SCAN+rVV10": [-5.71, -5.42], "HSE06+rVV10": [-6.04, -5.33]}, "about": "This is the lowest form that was found from starts near the plain cut. One whose atoms have hopped to other sites could be lower.", "largest_move_as_the_opening_relaxed_A": 0.31}, "free_atom_moment_muB": {"r²SCAN+rVV10": 4.0, "HSE06+rVV10": 4.0, "rev-vdW-DF2": 4.0, "RPBE": 4.0}, "outcome": "From above the atom relaxes as far as it does from below, so no barrier was found on the way in. What holds it back is the depth of its minimum. In r²SCAN+rVV10 the opening holds the atom 3.7 eV more tightly than the perfect sheet does, so getting away costs more than passing.", "energies": {"barrier_from_above_eV": {"r²SCAN+rVV10": 0.0}, "binding_energy_eV": {"r²SCAN+rVV10": 5.79, "HSE06+rVV10": 5.26, "rev-vdW-DF2": 5.88, "RPBE": 5.24}, "deepest_minimum_over_the_solid_metal_eV": {"r²SCAN+rVV10": -0.91}, "deepest_minimum_over_an_adatom_on_the_perfect_sheet_eV": {"r²SCAN+rVV10": -3.72, "HSE06+rVV10": -4.23, "rev-vdW-DF2": -3.59, "RPBE": -3.67}}, "agreement": {"binding_energy": "The 4 functionals span 0.64 eV (11% of r²SCAN+rVV10's value), and agree on the sign."}, "landing_from_above": {"height_A": 0.03, "nearest_neighbours_A": {"Mo": [2.98, 2.98, 2.98, 2.98, 2.98, 2.98]}, "guest_hirshfeld_moment_muB": 3.5, "guest_bader_charge_e": 0.28, "largest_move_of_a_sheet_atom_A": 0.19, "cell_moment_muB": {"r²SCAN+rVV10": 2.0, "HSE06+rVV10": 2.0, "rev-vdW-DF2": 2.0, "RPBE": 2.0}, "highest_filled_and_lowest_empty_level_from_the_upper_vacuum_eV": {"r²SCAN+rVV10": [-5.84, -5.68], "HSE06+rVV10": [-6.11, -5.58]}}, "structures": {"about": "Cartesian positions in Å, from r²SCAN+rVV10, of the guest and of 24 of the sheet's atoms about its way.", "cell": [[14.276, 8.242, 0.0], [-14.276, 8.242, 0.0], [0.0, 0.0, 17.0]], "empty": ["Mo 3.09 -0.19 0.00", "S 4.68 -0.92 1.57", "S 4.68 -0.92 -1.57", "S -2.93 1.67 1.52", "S -2.93 1.67 -1.52", "Mo -1.41 2.75 0.00", "S -1.55 4.52 1.56", "S -1.55 4.52 -1.56", "Mo 1.41 2.75 0.00", "S 2.93 1.67 1.52", "S 2.93 1.67 -1.52", "S 1.55 4.52 1.56", "S 1.55 4.52 -1.56", "Mo -1.73 -2.60 0.00", "S 0.00 -3.36 1.51", "S 0.00 -3.36 -1.51", "Mo 1.73 -2.60 0.00", "S 3.16 -3.60 1.57", "S 3.16 -3.60 -1.57", "S -3.16 -3.60 1.57", "S -3.16 -3.60 -1.57", "S -4.68 -0.92 1.57", "S -4.68 -0.92 -1.56", "Mo -3.09 -0.19 0.00"], "landing_from_above": ["Fe 0.00 0.00 0.03", "Mo 2.98 -0.07 0.00", "S 4.62 -0.87 1.54", "S 4.62 -0.87 -1.54", "S -2.98 1.72 1.54", "S -2.99 1.73 -1.54", "Mo -1.43 2.62 0.00", "S -1.55 4.43 1.54", "S -1.55 4.44 -1.54", "Mo 1.43 2.62 0.00", "S 2.98 1.72 1.54", "S 2.99 1.73 -1.54", "S 1.55 4.43 1.54", "S 1.55 4.44 -1.54", "Mo -1.55 -2.54 0.00", "S 0.00 -3.45 1.54", "S 0.00 -3.45 -1.54", "Mo 1.55 -2.54 0.00", "S 3.06 -3.56 1.54", "S 3.06 -3.56 -1.54", "S -3.06 -3.56 1.54", "S -3.06 -3.56 -1.54", "S -4.62 -0.87 1.54", "S -4.62 -0.87 -1.54", "Mo -2.98 -0.07 0.00"]}, "run_times": ["relaxation with r²SCAN+rVV10 in our DFT code (3 atoms): 6 s on 8 vCPUs (AMD EPYC).", "starting structures, relaxed by the learned potential PET-MAD-S 1.6 (74 atoms): 49 s on 4 vCPUs (AMD EPYC).", "r²SCAN+rVV10 relaxations in our DFT code, with searches for lower electronic states, 25 runs (74 to 75 atoms): 299 to 1,959 s each on 16 vCPUs (AMD EPYC, Intel Xeon).", "a search for resting places and paths, by the learned potential PET-MAD-S 1.6 (75 atoms): 114 s on 8 vCPUs (Intel Xeon).", "single points in our DFT code, with searches for lower electronic states, by r²SCAN+rVV10, rev-vdW-DF2, RPBE, 4 runs (1 to 75 atoms): 396 to 2,406 s each on 16 vCPUs (AMD EPYC, Intel Xeon 6975P-C).", "HSE06+rVV10 single point in our DFT code, started from r²SCAN+rVV10's, with searches for lower electronic states, 3 runs (1 to 75 atoms): 28 to 182 s each on one H200.", "r²SCAN+rVV10 relaxation of the solid metal in our DFT code (1 atoms): 9 s on 8 vCPUs (AMD EPYC)."]}